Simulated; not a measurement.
{"step": "HCHO* → CH2* + O*", "covered_by": "(EtCp)*, 3 in the cell, or 1.9 a nm²", "abbreviations": {"EtCp": "ethylcyclopentadienyl, C7H9"}, "face": "Ru(0001)", "about": "Part of a network of reactions for the thermal atomic layer deposition of Ru on itself. The slab was cut from the crystal at rev-vdW-DF2's lattice (a = 2.711, c = 4.276 Å), and is 6.4 Å thick, with its lowest 50% of atoms held. In rev-vdW-DF2's tests of this slab with Cl, CO and an adatom, a finer k-mesh than the energies' moved an energy of adsorption by up to 0.01 eV (0.5%), a wider cell (where the site was the same) by 0.01 eV (0.6%), and more held layers by 0.07 eV (3.3%), where the percentages are of those energies' mean size.", "method": "Plane-wave PAW DFT in our DFT code. rev-vdW-DF2 made the structures and vibrations, from starts that learned potentials proposed, and r²SCAN+rVV10, optB88-vdW and RPBE are single points on those structures. optB88-vdW is close kin to rev-vdW-DF2, so their agreement shows little. RPBE has no dispersion, so it binds large fragments too weakly, to the slab and to each other. A star marks what is adsorbed. Energies are electronic, with no zero-point energy unless they say so. PET-MAD ran with D3 dispersion. The slab is Ru100, with its lowest 50 atoms held, in a cell of 1.59 nm² by 25 Å, with a dipole correction. Its k-mesh is 2×2 shifted for structures and 3×3 shifted for energies, which are extrapolated from a Gaussian smearing of 0.2 eV. Each energy had a search for lower electronic states. rev-vdW-DF2's also tested for a magnet, and the other methods have spin only where it found one. In a bond or a structure the slab's atoms are marked (s) and the layer's (l), and z is from the slab's highest atom under the layer alone. Atoms count as bonded within 1.22 times the sum of their covalent radii plus 0.1 Å, and hollows of different stacking aren't told apart. Wavenumbers are with the slab held still, so by the reduced mass the stretch of a bond to one of its atoms is too low, by up to about half where that atom is much the lighter. The layer is held still too, so the stretch of a heavy atom's bond to one of its light atoms can be several times too low. The layer's copies are spectators, and whatever the equation names is added to them. Every structure has that same count, which stay whole on the slab but are arranged anew, and its energy is taken against the layer alone, as its own search arranged it, which needn't be the lowest way. What is added can squeeze the spectators into the rest of a small cell, which can cost more than on a wide face at this coverage. Only a metal atom that is added, bare or in a complex, may bond to spectators, and not if one of its ligands is their like. Any other bond to one counts as another species, and so as another step. Whether such a layer would form, or last at a process's temperature, isn't tested here. Each reactant and product is at its lowest found, in a cell of its own with the whole layer.", "the_layer_alone_in_rev-vdW-DF2": {"copies_by_their_bonds": {"C to 1 Ru (×4); C to 2 Ru": 2, "C to 1 Ru (×5)": 1}}, "search": "The learned potential PET-MAD began 18 scans and 40 guesses with the bonds half made, tried tops in 112 further arrangements of the spectators, and refined the lowest. DFT tried 3 of its lowest paths, and a lower one may exist. Moves between sites, of the spectators too, are taken to be faster than the step.", "known_errors": ["Against 15 barriers of small molecules on Ru, Rh, Ir and NiAl, derived from measurements (three are those of functionals that match molecular beams, one of them RPBE), the mean absolute error was 0.41 eV (46% of the mean size) in rev-vdW-DF2, 0.50 (55%) in r²SCAN+rVV10, 0.35 (39%) in optB88-vdW and 0.16 (18%) in RPBE. On average rev-vdW-DF2 put the 7 from the gas 0.56 eV (77%) too low, the 5 splittings on the surface 0.29 eV (31%) too low and the 3 recombinations 0.28 eV (22%) too high. In rev-vdW-DF2, 29 differences between them of over 0.2 eV (0.87 on average) were 58% off, and 86% had the right sign. So rev-vdW-DF2 missed our pass mark (0.2 eV and 25%, with differences under 50% off and 85% right in sign). RPBE met it. Trends between faces are barely tested. No measured case had a halogen, a precursor or a large ligand, or was on Mo or a silicide.", "That check is of clean faces. Among spectators only two values were checked, water's binding among O on Ru and CO's barrier to burning among O on Rh (with 0.44 of a layer, against the measured 0.5), and the mean absolute error was 0.18 eV (20% of the mean size) in rev-vdW-DF2, 0.33 (37%) in r²SCAN+rVV10, 0.18 (21%) in optB88-vdW and 0.27 (30%) in RPBE. These are too few for a pass.", "A lower arrangement may exist. A fragment that is no step's reactant has seldom had such a start.", "Of 161 random states and tops on covered faces, a search twice as long from another seed found one lower by over 0.1 eV for 29 (18%), by 1.12 eV at most, and only a higher one for 25. It found one for 1 of the 2 that had none.", "In 14 random cases with no spin in the narrower cells, VASP's r²SCAN+rVV10 gave the saddles' heights over their two ends within 0.008 eV of this program's on average (1.0% of their mean size), and 0.04 eV at worst."], "outcome": "The top is a saddle that was converged on DFT's forces, with a negative curvature along its mode. DFT relaxations from its two sides gave the structures before and after it. Those could stop at 0.05 eV/Å, so either may be a shelf and no true minimum.", "top_above_the_reactants_eV": {"covered": {"rev-vdW-DF2": 1.0, "r²SCAN+rVV10": 1.08, "optB88-vdW": 0.9, "RPBE": 1.05, "range": "0.18 eV, 18% of their mean size (0.18 eV without RPBE)"}, "clean": {"rev-vdW-DF2": 0.83, "r²SCAN+rVV10": 0.89, "optB88-vdW": 0.82, "RPBE": 0.85}}, "top_above_the_free_molecule_eV": {"covered": {"rev-vdW-DF2": -0.4, "r²SCAN+rVV10": -0.56, "optB88-vdW": -0.44, "RPBE": 0.8, "range": "1.36 eV, 247% of their mean size (0.16 eV without RPBE)", "signs": "differ, but only by RPBE's"}, "clean": {"rev-vdW-DF2": -0.56, "r²SCAN+rVV10": -0.72, "optB88-vdW": -0.54, "RPBE": 0.26}}, "top_above_the_products_eV": {"covered": {"rev-vdW-DF2": 1.96, "r²SCAN+rVV10": 2.15, "optB88-vdW": 1.83, "RPBE": 1.75, "range": "0.40 eV, 21% of their mean size (0.32 eV without RPBE)"}, "clean": {"rev-vdW-DF2": 2.01, "r²SCAN+rVV10": 2.24, "optB88-vdW": 1.9, "RPBE": 1.87}}, "reaction_energy_eV": {"covered": {"rev-vdW-DF2": -0.96, "r²SCAN+rVV10": -1.07, "optB88-vdW": -0.93, "RPBE": -0.7, "range": "0.37 eV, 40% of their mean size (0.14 eV without RPBE)", "signs": "agree"}, "clean": {"rev-vdW-DF2": -1.17, "r²SCAN+rVV10": -1.35, "optB88-vdW": -1.08, "RPBE": -1.02}}, "rise_of_the_top_from_the_clean_face_eV": {"rev-vdW-DF2": 0.16, "r²SCAN+rVV10": 0.16, "optB88-vdW": 0.1, "RPBE": 0.55, "range": "0.45 eV, 186% of their mean size (0.06 eV without RPBE)", "signs": "agree"}, "rates": {"about": "By transition-state theory, at kT/h over the highest in free energy of the top and the two sides, with no tunnelling, diffusion or count of equivalent paths. Where two fragments meet, a constant is per site, and is to be multiplied by both coverages. The adsorbate's atoms vibrate harmonically on a rigid slab, with imaginary modes and those under 50 cm⁻¹ raised to that, which understates the entropy of what is loosely bound. They leave out the layer's own vibrations and the entropy of its arrangements.", "°C": [200, 300, 400], "forward": {"rev-vdW-DF2_zero_point_change_to_the_top_eV": -0.03, "rev-vdW-DF2_prefactor_over_the_top_at_300_°C_per_s": "1.2e+13", "log10_rate_constant_per_s": {"rev-vdW-DF2": [2.7, 4.6, 5.9], "r²SCAN+rVV10": [1.8, 3.8, 5.3], "optB88-vdW": [3.6, 5.4, 6.6], "RPBE": [2.1, 4.1, 5.5], "range": [1.8, 1.6, 1.3], "range_without_RPBE": [1.8, 1.6, 1.3]}}, "backward": {"rev-vdW-DF2_zero_point_change_to_the_top_eV": 0.03, "rev-vdW-DF2_prefactor_over_the_top_at_300_°C_per_s": "2.1e+13", "log10_rate_constant_per_s": {"rev-vdW-DF2": [-7.9, -4.2, -1.5], "r²SCAN+rVV10": [-10.0, -5.9, -3.0], "optB88-vdW": [-6.6, -3.1, -0.6], "RPBE": [-5.7, -2.4, 0.0], "range": [4.3, 3.5, 3.0], "range_without_RPBE": [3.4, 2.8, 2.4]}}, "from_the_gas": {"about": "Of an ideal gas that is trapped at every collision, and then either leaves or takes this step, on 15 sites a nm². It assumes a free way to where the path begins, which may be a ready hole in the layer, so the real chance may be orders of magnitude lower.", "collisions_per_site_and_s_at_10_Pa": [15000.0, 13000.0, 12000.0], "log10_chance_per_collision_if_the_way_in_is_free": {"rev-vdW-DF2": [-0.2, -0.6, -0.9], "r²SCAN+rVV10": [0.0, 0.0, -0.2], "optB88-vdW": [-0.1, -0.3, -0.7], "RPBE": [-12.6, -11.0, -9.9], "range": [12.6, 11.0, 9.7], "range_without_RPBE": [0.2, 0.6, 0.7]}}}, "in_rev-vdW-DF2": {"apart": {"HCHO*": "C to 2 Ru; H to 1 Ru; O to 1 Ru", "CH2*": "C to 3 Ru; H to 1 Ru", "O*": "O to 3 Ru"}, "along_the_path": {"before": {"eV_against_the_top_on_the_structures_mesh": -0.79, "parting_C1–O4_Å": 1.42, "bonded": "C to 1 Ru; O to 2 Ru"}, "top": {"eV_against_the_top_on_the_structures_mesh": 0.0, "parting_C1–O4_Å": 2.01, "bonded": "C to 1 Ru; O to 2 Ru"}, "after": {"eV_against_the_top_on_the_structures_mesh": -1.38, "parting_C1–O4_Å": 2.79, "bonded": "C to 3 Ru; H to 1 Ru; O to 3 Ru"}}, "at_the_top": {"bonds_to_the_slab_Å": {"C1–Ru(s)": [1.98], "O4–Ru(s)": [2.04, 2.05]}, "own_bonds_Å": {"C1–H2": 1.1, "C1–H3": 1.1}, "bader_charge_e": -0.94, "bader_charges_e": {"C1": -0.15, "H2": 0.03, "H3": 0.02, "O4": -0.84}, "work_function_eV": {"the_layer_alone": 3.76, "with_it": 3.62}, "wavenumbers_cm-1": "447i 137 175 277 468 543 608 631 916 1316 2933 3007", "to_the_nearest_spectators_Å": ["H2–H(l) 2.38", "O4–H(l) 2.41", "H3–H(l) 2.57"], "structure_Å": "C1 0.00 0.00 1.82; H2 -0.44 -0.75 2.49; H3 0.36 0.88 2.38; O4 -1.80 0.82 1.43; Ru(s) 0.55 -0.50 -0.01; Ru(s) -2.18 -0.49 -0.09; Ru(s) -0.90 1.83 -0.11; H(l) -0.08 -3.09 2.22; H(l) -4.03 0.77 2.32; H(l) 2.19 2.68 2.28"}}, "notes": ["Some of the clean face's values are from a cell of another width."], "doubts": ["The barrier to getting through the layer from the gas has no estimate here, and may be what limits this step."], "run_times": ["a search for a fragment's layers with the learned potential PET-MAD (244 atoms): 4,527 s on 16 vCPUs (AMD EPYC).", "anneals by molecular dynamics, and relaxations with a learned potential, and not DFT (148 atoms): 138 s on one shared H100.", "relaxations with a learned potential, and not DFT (148 atoms): 2 s on one shared H100.", "rev-vdW-DF2 relaxation of a slab in our DFT code, 4 runs (148 atoms): 525 to 856 s each on 16 vCPUs (AMD EPYC).", "rev-vdW-DF2 single point on a slab in our DFT code, with a search for lower electronic states, 4 runs (148 to 152 atoms): 71 to 1,033 s each on 16 vCPUs (AMD EPYC).", "a search for a fragment's poses with the learned potential PET-MAD (104 atoms): 192 s on 16 vCPUs (AMD EPYC).", "a search for a step's saddles with the learned potential PET-MAD, 2 runs (104 to 152 atoms): 784 to 1,316 s each on 16 vCPUs (AMD EPYC, Intel Xeon).", "a search for a fragment's poses among spectators with the learned potential PET-MAD (152 atoms): 445 s on 16 vCPUs (Intel Xeon).", "rev-vdW-DF2 search for a saddle and its ends in our DFT code, with the learned potential PET-MAD choosing the steps (152 atoms): 2,083 s on 16 vCPUs (AMD EPYC).", "r²SCAN+rVV10 single point on a slab in our DFT code, with a search for lower electronic states, 2 runs (148 to 152 atoms): 371 to 859 s each on 16 vCPUs (AMD EPYC, Intel Xeon).", "optB88-vdW single point on a slab in our DFT code, with a search for lower electronic states, 2 runs (148 to 152 atoms): 120 to 160 s each on 16 vCPUs (AMD EPYC).", "RPBE single point on a slab in our DFT code, with a search for lower electronic states, 2 runs (148 to 152 atoms): 97 to 109 s each on 16 vCPUs (AMD EPYC).", "rev-vdW-DF2 force constants of an adsorbate by finite differences in our DFT code (152 atoms): 3,126 s on 16 vCPUs (Intel Xeon)."]}